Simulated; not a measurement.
{"formula": "C12H14Cu3I3N4S", "space_group": "P-1", "property": "relaxed structure and formation energy", "method": {"name": "r²SCAN+rVV10", "program": "dft", "known_error": "On molecular and organic crystals with hydrogen in our tests, none with a Hubbard U, it put 14 formation energies 0.1 eV per atom below their measured enthalpies, and made volumes 5% too small, on average. Its competing phases and elements may have used any of our builds. Put on one zero, their energies agreed within 0.13 meV per atom in nine of ten, but about one magnetic run in fifty ended in another state."}, "notes": ["The values with spin–orbit coupling rest on a further run, with no atom moved. All the others leave it out.", "The hull is built from a list of measured and predicted phases of these elements, in the same method. Most of those were relaxed by a learned potential and then loosely by DFT, which in a few left the potential's cell as it was.", "In our tests the cohesive energies of 22 transition metals missed by 0.4 eV per atom on average, and a compound carries its elements' errors in proportion.", "The formation energy leaves out zero-point energy, which matters with so much hydrogen.", "An organic compound can lie far above the hull and still keep, since its bonds change only over high barriers.", "The groups are judged by their atoms' distances, and leave out bonds to metals.", "A label such as Cu1 counts that element's sites, in the structure's order.", "The formation energy is relative to fcc Cu, graphite, N₂ molecules, H₂ molecules, orthorhombic S₈ and solid I₂.", "Our list of phases has no other structure of this formula, so none was compared.", "r²SCAN binds monovalent Cu in halides too weakly against divalent Cu and the metal, by 0.3 to 0.5 eV for each Cu atom in our tests against measurement. So it makes the real CuCl, CuBr and CuI unstable, and halides with less Cu too stable.", "r²SCAN+rVV10 puts Cu's and Ag's filled d levels too high, so such a compound's gap is typically 0.6 to 1.1 eV too narrow, and can close."], "values": {"formation_energy_eV_per_atom": -0.068, "energy_above_hull_meV_per_atom": 220, "cohesive_energy_eV_per_atom": 4.51, "band_gap_eV": 0.94, "gap_is_direct": false, "least_direct_gap_eV": 0.98, "density_g_per_cm3": 2.88, "volume_Å3_per_atom": 12.76, "magnetic_order": "none", "formation_energy_with_spin_orbit_eV_per_atom": -0.066, "band_gap_with_spin_orbit_eV": 0.9, "least_direct_gap_with_spin_orbit_eV": 0.94, "covalent_groups_of_non_metals_per_formula_unit": {"C12H14N4S": 1}, "dimensions_of_bonding": 1, "is_polar": false, "nearest_neighbours_Å": {"C–H": 1.09, "C–N": 1.33, "C–S": 1.81, "Cu–N": 2.0, "Cu–I": 2.51}, "neighbours": {"Cu1 and Cu2": "1 N at 2.00 to 2.03 Å, 3 I at 2.57 to 2.73 Å and 2 Cu at 2.60 to 2.71 Å [CuNI₃ tetrahedron, angles 95 to 121°]", "Cu3": "1 N at 2.01 Å, 1 S at 2.33 Å, 2 I at 2.51 and 2.83 Å and 1 Cu at 2.62 Å [CuNSI₂, with angles of 86 to 127°]", "C1, C3, C7 and C11": "1 H at 1.09 Å, 1 N at 1.34 Å and 1 C at 1.39 to 1.40 Å (N–C–C 121 to 122°)", "C2 and C8": "3 H at 1.09 Å and 1 C at 1.48 to 1.49 Å", "C4 and C5": "2 H at 1.09 to 1.10 Å (107 to 109° apart), 1 C at 1.49 to 1.50 Å and 1 S at 1.81 to 1.83 Å (C–C–S 114 to 115°)", "C6, C9, C10 and C12": "1 N at 1.33 to 1.35 Å and 2 C at 1.39 to 1.50 Å", "N1, N2 and N4": "2 C at 1.34 to 1.35 Å (117 to 118° apart) and 1 Cu at 2.00 to 2.03 Å", "N3": "2 C at 1.33 and 1.34 Å (118° apart)", "H1, H2, H3, H4, H5, H6, H7, H8, H9, H10, H11, H12, H13 and H14": "1 C at 1.09 to 1.10 Å", "S": "2 C at 1.81 and 1.83 Å (100° apart) and 1 Cu at 2.33 Å", "I1": "2 Cu at 2.51 and 2.63 Å (61° apart)", "I2 and I3": "3 Cu at 2.57 to 2.83 Å"}, "shortest_distances_of_other_pairs_Å": {"Cu–C": 2.85}, "lowest_mixture_of_other_formulas": [{"formula": "NH4I", "space_group": "P4/nmm", "share_of_atoms": 0.486, "formation_energy_eV_per_atom": -0.499, "structure_is_from": "the Materials Project"}, {"formula": "C", "share_of_atoms": 0.318}, {"formula": "Cu3S2", "space_group": "P-42_1m", "share_of_atoms": 0.068, "formation_energy_eV_per_atom": -0.267, "structure_is_by_analogy": true}, {"formula": "NH3", "space_group": "P2_13", "share_of_atoms": 0.054, "formation_energy_eV_per_atom": -0.365, "structure_is_from": "the Materials Project"}, {"formula": "Cu", "share_of_atoms": 0.041}, {"formula": "C3H6N6", "space_group": "P2_1/c", "share_of_atoms": 0.034, "formation_energy_eV_per_atom": -0.23}], "energy_above_that_mixture_meV_per_atom": 220}, "structure": {"cell": {"a": 8.297, "b": 9.192, "c": 13.57, "alpha": 87.38, "beta": 85.93, "gamma": 66.15}, "sites": [["Cu", "2i", 0.0124, 0.3867, 0.2347], ["Cu", "2i", 0.135, 0.4016, 0.0458], ["Cu", "2i", 0.3176, 0.1577, 0.2714], ["C", "2i", 0.1726, 0.2987, 0.6705], ["C", "2i", 0.2233, 0.9247, 0.1308], ["C", "2i", 0.2502, 0.1349, 0.9075], ["C", "2i", 0.2932, 0.0323, 0.5903], ["C", "2i", 0.3066, 0.921, 0.7849], ["C", "2i", 0.3083, 0.1811, 0.6168], ["C", "2i", 0.3388, 0.4455, 0.6684], ["C", "2i", 0.3615, 0.6521, 0.4234], ["C", "2i", 0.3658, 0.0254, 0.841], ["C", "2i", 0.4096, 0.9058, 0.1171], ["C", "2i", 0.4721, 0.2032, 0.9488], ["C", "2i", 0.4734, 0.3299, 0.6125], ["N", "2i", 0.1882, 0.4304, 0.6967], ["N", "2i", 0.3031, 0.2233, 0.9621], ["N", "2i", 0.4571, 0.1976, 0.5878], ["N", "2i", 0.4636, 0.9964, 0.1706], ["H", "2i", 0.049, 0.2885, 0.6923], ["H", "2i", 0.1126, 0.1527, 0.9176], ["H", "2i", 0.1338, 0.0496, 0.121], ["H", "2i", 0.157, 0.0432, 0.5977], ["H", "2i", 0.1642, 0.9738, 0.7766], ["H", "2i", 0.1958, 0.8512, 0.0793], ["H", "2i", 0.1968, 0.8903, 0.2065], ["H", "2i", 0.2478, 0.7436, 0.3892], ["H", "2i", 0.3363, 0.8092, 0.8266], ["H", "2i", 0.3466, 0.9969, 0.5152], ["H", "2i", 0.3389, 0.6715, 0.503], ["H", "2i", 0.3659, 0.5354, 0.4073], ["H", "2i", 0.3502, 0.5533, 0.6895], ["H", "2i", 0.4862, 0.7226, 0.0084], ["S", "2i", 0.4217, 0.8593, 0.6655], ["I", "2i", 0.0463, 0.1604, 0.3678], ["I", "2i", 0.1542, 0.6374, 0.9219], ["I", "2i", 0.2813, 0.4596, 0.1946]], "relaxed_in": "r²SCAN+rVV10", "before_relaxation": {"source": "a measured one from the Crystallography Open Database", "space_group": "P-1", "cell": {"a": 8.384, "b": 9.241, "c": 13.799, "alpha": 87.94, "beta": 86.21, "gamma": 67.2}, "sites": [["Cu", "2i", 0.0017, 0.3873, 0.238], ["Cu", "2i", 0.1431, 0.4044, 0.0403], ["Cu", "2i", 0.3172, 0.1563, 0.2786], ["C", "2i", 0.1786, 0.2956, 0.6689], ["C", "2i", 0.2245, 0.918, 0.1365], ["C", "2i", 0.2583, 0.1333, 0.9033], ["C", "2i", 0.293, 0.03, 0.5915], ["C", "2i", 0.3103, 0.9197, 0.7834], ["C", "2i", 0.3105, 0.1778, 0.6177], ["C", "2i", 0.3466, 0.439, 0.6687], ["C", "2i", 0.3559, 0.6598, 0.419], ["C", "2i", 0.3707, 0.0248, 0.8376], ["C", "2i", 0.4082, 0.9008, 0.1218], ["C", "2i", 0.4762, 0.2061, 0.9423], ["C", "2i", 0.4789, 0.3232, 0.6148], ["N", "2i", 0.1972, 0.4259, 0.6955], ["N", "2i", 0.3104, 0.2241, 0.9559], ["N", "2i", 0.4595, 0.1927, 0.5903], ["N", "2i", 0.4623, 0.9942, 0.1748], ["H", "2i", 0.07, 0.289, 0.684], ["H", "2i", 0.146, 0.146, 0.912], ["H", "2i", 0.1482, 0.0272, 0.1237], ["H", "2i", 0.186, 0.038, 0.599], ["H", "2i", 0.192, 0.966, 0.773], ["H", "2i", 0.202, 0.8489, 0.0919], ["H", "2i", 0.2023, 0.8894, 0.2037], ["H", "2i", 0.2588, 0.7399, 0.3872], ["H", "2i", 0.327, 0.83, 0.819], ["H", "2i", 0.336, 0.997, 0.524], ["H", "2i", 0.338, 0.6731, 0.4895], ["H", "2i", 0.3627, 0.5552, 0.4024], ["H", "2i", 0.365, 0.543, 0.687], ["H", "2i", 0.474, 0.738, 0.023], ["S", "2i", 0.4175, 0.86, 0.6642], ["I", "2i", 0.0455, 0.1639, 0.3697], ["I", "2i", 0.1401, 0.6472, 0.924], ["I", "2i", 0.2787, 0.4514, 0.1942]]}}, "measured": ["Measured at 123 K: a = 8.384 Å, b = 9.241 Å, c = 13.799 Å, α = 87.94°, β = 86.21° and γ = 67.20° (Amoore et al., Dalton Transactions, 2003; COD 7012619). The relaxed volume is 4.0% smaller. In the measured cell, the relaxed fractional coordinates put every atom but H within 0.12 Å of its measured place, and every H within 0.27 Å. A measured place of H is often rough, above all where it was found with X-rays, which hardly see H and put it too near the atom that it is bonded to."], "notes_on_the_results": {"notes": ["DFT reaches this structure both by itself and after a learned potential has taken the relaxation's first steps. No distortion of lower symmetry was looked for, except any that an order of spins or orbitals brings, so the crystal may be unstable against one.", "Through its 1 N and 3 I, Cu1 shares edges with 2 Cu, and a corner with 1 Cu (Cu–I–Cu 103°). Through its 1 N and 3 I, Cu2 shares edges with 2 Cu, and corners with 2 Cu (Cu–I–Cu 87 to 103°). Through its 1 N, 1 S and 2 I, Cu3 shares an edge with 1 Cu, and a corner with 1 Cu (Cu–I–Cu 87°). That count leaves out C.", "The strongest bonds, judged by their lengths, form chains, and the shortest contact between those is N–H at 2.31 Å. Between atoms other than H it is C–N at 3.29 Å.", "No moments survive from a start with parallel spins.", "The band gap is indirect, from the zone-boundary point k = (0, 0.5, 0) to Γ. The least direct gap lies at a point near k = (0.02, −0.05, 0.15). Here k is in the reciprocal axes of the conventional cell."]}, "run_times": {"relaxation_and_ground_state": ["The learned potential PET-MAD, first guess at the structure, which DFT may not use (74 atoms): 63 s on 4 vCPUs (AMD EPYC).", "r²SCAN+rVV10 single point, 5 runs (74 atoms): from 8 s (18 k-points) to 30 s (64 k-points) on 16 vCPUs (AMD EPYC), summing to 86 s.", "r²SCAN+rVV10 relaxation, 3 runs (74 atoms): from 23 s (12 k-points, 10 steps) to 95 s (24 k-points, 11 steps) on 16 vCPUs, summing to 2.9 min.", "r²SCAN+rVV10 single point with band energies, 2 runs (74 atoms, 32 k-points): 82 s (bands at 62 k-points) and 1.8 min (bands at 87 k-points) on 16 vCPUs (Intel Xeon).", "r²SCAN+rVV10+SOC single point with band energies (74 atoms, 18 k-points, bands at 13 k-points): 1.9 min on 16 vCPUs (Intel Xeon).", "Together these used 2.6 vCPU-hours."]}}